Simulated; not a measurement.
{"material": "amorphous SiO₂/largely crystalline HfO₂ with an oxide layer of 50% Tc and 50% Yb", "family": "dipole layers between amorphous silica and largely crystalline hafnia", "design": {"dopant": "Tc", "codopant": "Yb", "share": 50}, "added_cations_1e14_per_cm2": {"Tc": 3.63, "Yb": 3.63}, "method": "Learned potentials made this structure. NEP89 quenched the two films, and PET-MAD relaxed them, and then, with every mass set to 25 u, melted the middle of the stack at 5000 K, held it at 3200 K for 4.5 ps, cooled it to 1400 K in 9 ps and then to 100 K, and relaxed it. r²SCAN in VASP at 420 eV (PAW, Γ point, dipole correction) then relaxed it for up to 12 steps, towards 0.12 eV/Å. Atoms tagged 0 stayed where the potentials put them, and those tagged 2 moved as one body. A threshold shift is the vacuum step of a blank, which is the same stack with a layer of HfO₂, less this stack's. The learned potential is poor for open 4f shells, so it melted Lu in place of Yb, and only the DFT relaxation tells the two apart. There Yb is trivalent, with its 4f electrons held in the core, so their levels are left out of the gap. In trials with Tc alone, no chain of bonds joined the silica to the hafnia in 8 of 11 cells. The shift of such a cell is that of two separate faces with the oxide between them, and not of a bonded gate stack. Our DFT code has no PAW file of Eu, Gd or Yb with 4f in the core, so VASP calculated these cells. The undoped ones are our DFT code's.", "check_against_measurements": "This method missed its check: for six elements, differences between mean shifts were 0.32 V off, where 0.25 was allowed and predicting no change gives 0.44. That supports a large change's direction, and not its size. The other quantities are unchecked. No measured shift was compared for Tc. No measured shift was compared for Yb.", "limits": "There is no silicon channel, gate metal or fixed charge, and the layer was put at the interface by hand. The potentials have no explicit long-range electrostatics. PET-MAD's energies favour large dipoles more than r²SCAN's do, so it probably exaggerates differences between layers. The slab's free faces can set its gap. The melt's height is fixed by an assumed volume for each oxide, which the added thickness mostly repeats.", "note": "This is one small glass. Its step scatters from glass to glass by 0.6 to 1.2 V, depending on the layer, so only the mean of many is a prediction. A state's shares are of its weight inside VASP's PAW spheres, and another division would give other shares.", "zero_of_the_shifts": "The blank only adds HfO₂ to HfO₂, which should shift nothing, yet its vacuum step lies 0.26 ± 0.05 V from that of the stack with no layer, for an unknown cause. So the zero of these shifts is unsure by about that much, and those from the blank were mostly more negative than the measured ones.", "r2SCAN": {"vacuum_step_hafnia_less_silica_eV": -1.035, "slab_gap_eV": 1.474, "highest_filled_state_shares": {"Si": 0.0, "O": 0.94, "Hf": 0.06, "Yb": 0.0, "Tc": 0.0}, "lowest_empty_state_shares": {"Si": 0.0, "O": 0.36, "Hf": 0.04, "Yb": 0.01, "Tc": 0.59}, "threshold_shift_V": 0.074, "largest_force_left_eV_per_angstrom": 0.531, "dopants": {"Tc": {"effective_coordination_number": 4.15, "oxygen_bond_angstrom": 1.744, "share_of_its_oxygens_on_Si": 0.0, "share_of_its_oxygens_on_Hf": 0.44}, "Yb": {"effective_coordination_number": 5.38, "oxygen_bond_angstrom": 2.211, "share_of_its_oxygens_on_Si": 0.12, "share_of_its_oxygens_on_Hf": 0.59}}, "Si_O_Si_bridges": 47, "oxygens_on_one_Si": 2, "O_O_bonds": 0}, "structure_from_the_learned_potentials": {"cell_angstrom": [10.5, 10.5, 31.0], "elements": "Si O Si O O Si Si O Si O O O O Si O Si O O O O Si O Si O O Si Si Si O O O O Si O O Si O O O Si O O O Si O Si O O O O O O O Si Si O O O O O O O Si Si Si O Si O O Si O O Hf Hf Hf Hf Hf O O O Hf Hf O Hf Hf O O O O O O Hf O O O O O O Hf Hf O Hf O O O O O O Hf O O O Hf O Hf O Hf Hf O O O O O Hf O Hf O O O O O Hf Hf O Hf Hf O O O O O O O O Yb Tc O O O O O O Yb O O Tc O O Tc O Tc O O O O Yb O Yb O O O O", "tags": "1111001010010000000001011110000101010010101000101011001100011111111100112221222221112211211212121111121211121212221211212212121212211221211121221111111111111111111111111111", "positions_angstrom": [[7.011, 4.729, 9.261], [5.131, 2.097, 12.041], [1.371, 0.877, 11.655], [1.145, 9.934, 12.437], [0.617, 8.298, 5.873], [5.634, 7.336, 8.553], [4.658, 3.213, 10.918], [6.863, 6.361, 9.003], [10.263, 9.168, 12.001], [8.092, 10.269, 7.949], [0.619, 5.64, 6.008], [5.029, 8.098, 9.85], [3.835, 1.949, 5.382], [0.667, 4.243, 6.839], [4.625, 6.351, 7.727], [8.202, 0.136, 6.355], [4.425, 3.103, 7.624], [7.179, 9.641, 5.543], [0.771, 4.534, 8.437], [8.822, 2.155, 8.583], [4.677, 1.736, 8.462], [5.689, 4.051, 9.957], [8.435, 2.931, 7.216], [2.49, 8.737, 9.91], [6.876, 4.698, 12.955], [2.942, 5.75, 11.524], [4.126, 0.872, 12.561], [1.352, 7.004, 6.469], [7.817, 1.752, 6.232], [5.42, 7.312, 5.381], [9.778, 3.491, 6.516], [10.372, 9.135, 10.357], [3.579, 0.453, 6.025], [8.249, 2.555, 12.393], [2.006, 3.444, 6.406], [3.827, 8.555, 10.847], [9.753, 10.49, 5.874], [1.272, 7.04, 8.102], [3.63, 7.216, 11.81], [5.799, 8.831, 5.947], [4.187, 9.932, 11.683], [2.869, 7.014, 5.92], [2.642, 1.562, 12.325], [7.788, 0.97, 8.997], [6.238, 1.427, 8.786], [0.658, 9.84, 6.37], [8.088, 4.453, 10.453], [2.009, 0.063, 5.816], [0.018, 6.2, 10.334], [0.725, 9.852, 7.979], [8.091, 0.714, 10.536], [9.089, 10.198, 12.536], [3.978, 0.544, 7.603], [3.627, 3.347, 6.228], [0.03, 6.123, 11.962], [1.595, 0.615, 10.069], [5.976, 8.555, 7.54], [4.214, 4.76, 5.629], [7.401, 4.099, 7.739], [1.554, 5.701, 12.387], [10.164, 7.631, 12.512], [3.944, 2.173, 9.857], [8.13, 4.184, 12.09], [1.144, 5.885, 9.226], [8.95, 1.202, 11.829], [3.849, 4.404, 11.748], [1.186, 9.652, 9.513], [9.48, 5.036, 12.525], [4.566, 9.791, 5.465], [4.319, 6.324, 6.125], [10.494, 1.72, 11.715], [2.57, 5.696, 9.945], [6.966, 4.371, 24.087], [9.554, 2.618, 25.186], [4.303, 9.62, 25.178], [3.283, 7.597, 19.295], [9.556, 9.618, 25.183], [8.407, 0.871, 25.611], [5.557, 6.119, 23.603], [2.836, 6.12, 23.798], [1.72, 4.371, 24.09], [5.609, 5.997, 21.532], [7.992, 0.101, 17.974], [1.299, 2.242, 17.768], [9.553, 6.117, 25.185], [5.597, 4.374, 25.562], [3.684, 5.851, 14.806], [2.87, 8.35, 14.557], [0.347, 7.873, 25.552], [4.427, 9.057, 16.401], [6.851, 0.862, 21.853], [1.72, 7.871, 24.082], [10.025, 4.646, 20.363], [8.406, 4.371, 25.614], [8.55, 0.705, 15.506], [0.346, 4.366, 25.559], [1.728, 4.276, 21.934], [5.248, 0.937, 17.302], [8.078, 4.207, 20.144], [0.392, 2.855, 21.465], [10.234, 6.632, 16.656], [6.969, 7.866, 24.083], [8.438, 4.996, 18.293], [2.833, 2.623, 23.802], [1.857, 5.992, 19.306], [9.013, 2.376, 20.873], [7.635, 7.806, 17.342], [0.308, 2.613, 23.604], [5.484, 2.522, 21.453], [8.087, 6.117, 23.792], [6.253, 7.898, 21.918], [5.554, 2.629, 23.602], [6.97, 0.871, 24.084], [2.833, 9.622, 23.79], [5.424, 9.702, 21.48], [5.596, 0.872, 25.551], [8.015, 0.881, 19.883], [2.794, 0.832, 20.32], [8.407, 7.864, 25.611], [9.041, 7.589, 21.884], [8.082, 2.622, 23.797], [3.156, 7.874, 25.609], [1.613, 2.804, 19.772], [4.304, 2.622, 25.188], [4.277, 0.894, 21.788], [1.717, 0.87, 24.084], [1.425, 1.093, 21.767], [3.156, 0.869, 25.609], [3.625, 9.354, 20.335], [0.305, 9.622, 23.598], [5.597, 7.871, 25.555], [4.885, 2.865, 17.849], [2.986, 4.488, 20.25], [3.156, 4.374, 25.619], [4.305, 6.121, 25.188], [10.464, 5.484, 18.532], [5.556, 9.616, 23.595], [3.793, 6.509, 20.836], [4.442, 4.74, 18.737], [6.926, 4.237, 21.933], [0.312, 6.116, 23.605], [6.736, 2.611, 19.606], [0.347, 0.866, 25.558], [8.079, 9.618, 23.802], [5.796, 5.049, 14.692], [10.095, 8.393, 20.878], [4.287, 0.656, 14.135], [5.873, 4.056, 16.567], [0.689, 4.082, 17.459], [6.816, 5.834, 19.985], [4.428, 4.242, 21.644], [9.848, 1.51, 18.339], [6.088, 9.468, 17.753], [1.216, 8.215, 21.438], [10.043, 7.577, 19.349], [3.688, 7.397, 15.679], [2.27, 0.477, 18.437], [4.077, 2.416, 19.822], [8.703, 7.2, 16.064], [3.158, 2.541, 16.89], [9.529, 0.363, 16.819], [0.638, 1.061, 16.226], [6.41, 10.043, 19.792], [5.544, 6.918, 15.847], [5.096, 7.644, 18.622], [6.242, 5.88, 17.906], [7.857, 5.805, 15.507], [3.569, 0.481, 16.051], [2.741, 7.188, 17.131], [8.768, 8.233, 14.759], [9.506, 10.034, 20.594], [9.952, 9.219, 16.891]]}, "structure_after_r2SCAN": {"cell_angstrom": [10.5, 10.5, 31.0], "elements": "Si O Si O O Si Si O Si O O O O Si O Si O O O O Si O Si O O Si Si Si O O O O Si O O Si O O O Si O O O Si O Si O O O O O O O Si Si O O O O O O O Si Si Si O Si O O Si O O Hf Hf Hf Hf Hf O O O Hf Hf O Hf Hf O O O O O O Hf O O O O O O Hf Hf O Hf O O O O O O Hf O O O Hf O Hf O Hf Hf O O O O O Hf O Hf O O O O O Hf Hf O Hf Hf O O O O O O O O Yb Tc O O O O O O Yb O O Tc O O Tc O Tc O O O O Yb O Yb O O O O", "tags": "1111001010010000000001011110000101010010101000101011001100011111111100112221222221112211211212121111121211121212221211212212121212211221211121221111111111111111111111111111", "positions_angstrom": [[7.04, 4.738, 9.243], [5.151, 2.147, 12.097], [1.422, 0.888, 11.624], [1.189, 9.948, 12.403], [0.617, 8.298, 5.873], [5.634, 7.336, 8.553], [4.706, 3.23, 10.915], [6.863, 6.361, 9.003], [10.311, 9.174, 11.968], [8.092, 10.269, 7.949], [0.619, 5.64, 6.008], [5.036, 8.079, 9.847], [3.835, 1.949, 5.382], [0.667, 4.243, 6.839], [4.625, 6.351, 7.727], [8.202, 0.136, 6.355], [4.425, 3.103, 7.624], [7.179, 9.641, 5.543], [0.771, 4.534, 8.437], [8.822, 2.155, 8.583], [4.677, 1.736, 8.462], [5.73, 4.057, 9.957], [8.435, 2.931, 7.216], [2.49, 8.702, 9.88], [6.822, 4.654, 12.708], [2.96, 5.747, 11.53], [4.166, 0.836, 12.508], [1.352, 7.004, 6.469], [7.817, 1.752, 6.232], [5.42, 7.312, 5.381], [9.778, 3.491, 6.516], [10.392, 9.159, 10.33], [3.579, 0.453, 6.025], [8.319, 2.57, 12.366], [2.006, 3.444, 6.406], [3.827, 8.546, 10.813], [9.753, 10.49, 5.874], [1.272, 7.04, 8.102], [3.624, 7.223, 11.796], [5.799, 8.831, 5.947], [4.21, 9.956, 11.562], [2.869, 7.014, 5.92], [2.69, 1.557, 12.326], [7.788, 0.97, 8.997], [6.238, 1.427, 8.786], [0.658, 9.84, 6.37], [8.172, 4.434, 10.369], [2.009, 0.063, 5.816], [0.046, 6.209, 10.326], [0.725, 9.852, 7.979], [8.081, 0.724, 10.538], [9.128, 10.189, 12.485], [3.978, 0.544, 7.603], [3.627, 3.347, 6.228], [0.062, 6.127, 11.946], [1.668, 0.605, 10.048], [5.976, 8.555, 7.54], [4.214, 4.76, 5.629], [7.401, 4.099, 7.739], [1.568, 5.654, 12.373], [10.291, 7.647, 12.478], [3.983, 2.177, 9.882], [8.175, 4.183, 12.0], [1.166, 5.879, 9.22], [8.99, 1.201, 11.798], [3.913, 4.421, 11.78], [1.211, 9.651, 9.494], [9.471, 5.075, 12.509], [4.566, 9.791, 5.465], [4.319, 6.324, 6.125], [10.534, 1.714, 11.654], [2.59, 5.66, 9.95], [7.533, 3.687, 23.632], [10.12, 1.934, 24.73], [4.87, 8.936, 24.723], [3.56, 6.963, 19.033], [10.122, 8.933, 24.728], [8.974, 0.187, 25.156], [6.124, 5.435, 23.147], [3.402, 5.436, 23.342], [2.286, 3.687, 23.634], [6.075, 5.314, 21.09], [8.316, -0.539, 17.406], [1.606, 1.544, 17.458], [10.12, 5.432, 24.729], [6.164, 3.689, 25.106], [3.493, 5.477, 14.43], [2.837, 8.086, 14.491], [0.914, 7.189, 25.096], [4.855, 8.381, 15.887], [7.364, 0.2, 21.391], [2.287, 7.187, 23.626], [10.448, 3.979, 19.902], [8.972, 3.687, 25.158], [8.963, 0.292, 15.019], [0.913, 3.682, 25.104], [2.183, 3.579, 21.508], [5.463, 0.144, 17.054], [8.506, 3.526, 19.656], [0.833, 2.171, 21.047], [10.415, 5.863, 16.121], [7.536, 7.182, 23.628], [8.878, 4.266, 17.838], [3.399, 1.939, 23.346], [2.228, 5.279, 18.921], [9.483, 1.691, 20.366], [7.862, 6.996, 16.994], [0.875, 1.929, 23.148], [5.951, 1.846, 21.034], [8.654, 5.433, 23.336], [6.786, 7.202, 21.456], [6.121, 1.945, 23.147], [7.537, 0.187, 23.628], [3.399, 8.937, 23.335], [5.976, 9.029, 21.055], [6.163, 0.188, 25.095], [8.447, 0.246, 19.358], [3.291, 0.122, 19.946], [8.973, 7.179, 25.156], [9.785, 6.953, 21.455], [8.649, 1.938, 23.341], [3.723, 7.19, 25.153], [2.033, 2.108, 19.376], [4.87, 1.938, 24.732], [4.8, 0.214, 21.388], [2.284, 0.186, 23.628], [1.919, 0.424, 21.355], [3.723, 0.185, 25.154], [4.193, 8.712, 19.977], [0.872, 8.938, 23.142], [6.164, 7.187, 25.099], [5.195, 2.096, 17.451], [3.407, 3.819, 19.854], [3.723, 3.69, 25.163], [4.872, 5.437, 24.732], [10.849, 4.786, 18.046], [6.122, 8.932, 23.14], [4.219, 5.8, 20.448], [4.762, 3.997, 18.307], [7.434, 3.588, 21.483], [0.879, 5.432, 23.149], [7.157, 1.918, 19.148], [0.913, 0.182, 25.102], [8.646, 8.934, 23.346], [5.492, 4.326, 14.279], [10.56, 7.733, 20.209], [4.406, 0.447, 14.027], [5.988, 3.315, 16.091], [1.062, 3.352, 17.021], [7.136, 5.07, 19.457], [4.916, 3.561, 21.208], [10.182, 0.775, 17.936], [6.422, 8.74, 17.378], [1.792, 7.702, 20.408], [10.273, 6.852, 18.763], [3.743, 6.941, 15.39], [2.633, -0.285, 18.093], [4.498, 1.724, 19.45], [8.782, 6.273, 15.668], [3.437, 1.808, 16.597], [9.855, -0.298, 16.307], [1.048, 0.317, 15.876], [6.969, 9.293, 19.364], [5.527, 6.063, 15.522], [5.319, 6.973, 18.185], [6.387, 5.155, 17.429], [7.914, 4.862, 15.289], [3.679, -0.278, 15.842], [2.902, 6.786, 16.908], [8.633, 7.285, 14.361], [9.914, 9.339, 20.028], [10.164, 8.545, 16.172]]}, "run_times": ["melt and quench of 2 cells with the learned potential PET-MAD, 64 runs (172 atoms): 3,918 to 6,129 s each on 4 vCPUs (AMD EPYC).", "r²SCAN relaxation in VASP, 125 runs (172 atoms): 1,512 to 23,569 s each on 16 vCPUs (AMD EPYC, Intel Xeon).", "HSE06 single point in VASP, 4 runs (172 atoms): 1,584 to 2,868 s each on 16 vCPUs (AMD EPYC).", "r²SCAN relaxation in VASP, with no result as it passed its time limit, 2 runs: 24,004 s each on 16 vCPUs (AMD EPYC)."]}